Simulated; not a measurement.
{"material": "amorphous TiO₂", "defect": "C in place of Ti", "method": "These results are calculated by density functional theory, in the hybrid HSE06 unless a key names another functional. The film is modelled by 6 periodic cells, with no surface, which were chosen from 8 for a low energy and a wide gap. First the learned potential PET-MAD-S 1.6 quenched them from the melt at about 50 K/ps, with springs to keep hot anions from pairing. r²SCAN then aged each by keeping whichever of over 100 local disturbances lowered it, and r²SCAN+rVV10 relaxed it to zero stress. Plain r²SCAN then relaxed its atoms once more. Each site is a random Ti atom of a cell. The film only relaxes about the defect, and isn't melted or annealed with it, so an impurity that was there during growth may be bonded otherwise. Our plane-wave PAW DFT code relaxed each charge at fixed volume and spin, first in r²SCAN (500 eV) from distorted starts and from the neighbouring charges' structures, and then in HSE06 (450 eV) from the best of those, at Γ. Spin–orbit coupling and zero-point motion are left out. Charged cells have Kumagai and Oba's correction, and vertical levels that of Gake et al., both in our own code, with the film's dielectric constants from perturbation theory in r²SCAN, at Γ in one to three of its cells.", "known_error": "In our tests, mostly on vacancies, H and main-group guests in oxides and nitrides, a site's thermodynamic level in HSE06 moved by 0.05 eV in VASP at the same structures (root mean square), by 0.2 in a cell four times as large, and by 0.2 with 60% more starts, which moved a mean of six sites by 0.1. Most hardly moved, and a few by 1 eV or more. Those starts moved HSE06's vertical levels by 0.4 eV, and formation energies in both HSE06 and r²SCAN by 0.2, apart from two sites in Si₃N₄. Where we compared them, HSE06's gaps of such cells lay from about 1.5 eV under measured ones (SiO₂ and AlN) to about 1 over (Nb₂O₅), so whether a level near an edge is in a real film's gap isn't settled.", "check_against_measurements": "In HSE06, eleven vertical levels in amorphous oxides were 0.9 eV from measured absorption, photoemission and detrapping energies (root mean square), which misses our bar of 0.6, though an absorption also has the attraction that these leave out. The error in a change was 1.2 eV, against 2.1 for predicting none. HSE06's thermodynamic levels in two silicate glasses failed against redox potentials in melts: under 80% of pairs were in order, and changes were worse than predicting none. A melt compensates each charge and these cells don't, and the errors follow the defect's charge, by about 1 eV for each unit.", "definitions": "A level is the Fermi level at which two relaxed charges are equal in energy, whatever barrier lies between them. A vertical level keeps the atoms of its first charge, and has no attraction between electron and hole. Each method's edges are its own highest filled and lowest empty levels of the same cell with nothing added. They can be tail states, and they and the film's own traps can lie on the miscoordinated atoms that a fast quench leaves. U is the level at which a charge gains an electron less that at which it loses one. It is given only at sites where every carrier is on or beside the defect, and the spin on the C changes in both steps with no bond between anions made or broken, so its mean needn't be the difference of the mean levels. A carrier counts as spread if under about half of it lies in a sphere of 15 atoms' volume. So small a cell can't hold a shallow, hydrogen-like state. A state with no unpaired electron is spin-restricted. Each method has its own state of each charge, which is the lowest that it found, except that one with a spread carrier has to be 0.7 eV lower to count, and one with a carrier trapped elsewhere 0.5 eV. Charges that weren't tried can be lower, as the film itself can trap further carriers. A bond is any contact within 0.45 Å of the covalent radii's sum that no third atom bridges at over 80°. Formation energies have the Fermi level at the method's own valence edge, and exchange atoms with graphite and ω-Ti. They leave out what the glass itself gained, where undoing the defect shows a gain. If the C held all the change, its formal valence would be the charge plus 4. An atom's spin or share is that in its Voronoi cell.", "charges_tried": ["+1", "0", "−1", "−2"], "site": "5 of 6", "place_angstrom": [10.36, 1.41, 0.96], "bonds_of_the_Ti_that_was_there_in_r2scan": "O at 1.78, O at 1.84, O at 1.91, O at 1.91, O at 2.05 Å", "the_host_cells_atoms_by_number_of_bonds_in_r2scan": {"O": {"2": 16, "3": 49, "4": 7}, "Ti": {"5": 12, "6": 21, "7": 3}}, "structure_before_relaxing_made_from_the_r2scan_host": {"lattice_angstrom": [[10.598, 0.088, -0.123], [0.089, 10.547, -0.091], [-0.128, -0.089, 11.126]], "positions_angstrom": {"O1": [3.13, 9.48, 5.54], "O2": [3.75, 8.34, 9.42], "O3": [0.63, 1.91, 8.08], "O4": [7.34, 2.26, 3.4], "O5": [7.53, 2.37, 9.15], "O6": [6.27, 10.16, 5.37], "O7": [8.81, 9.53, 0.02], "O8": [8.12, 7.13, 4.63], "O9": [8.92, 0.26, 5.01], "O10": [9.63, 1.46, 10.42], "O11": [5.44, 4.07, 9.72], "O12": [1.95, 5.38, 2.14], "O13": [6.67, 7.08, 6.96], "O14": [5.39, 8.2, 3.67], "O15": [3.64, 4.04, 0.66], "O16": [0.79, 0.66, 3.8], "O17": [9.02, 5.43, 6.49], "O18": [6.1, 1.52, 6.97], "O19": [10.34, 7.64, 5.94], "O20": [7.91, 5.31, 10.35], "O21": [2.17, 3.1, 3.22], "O22": [5.11, 6.12, 11.08], "O23": [2.23, 6.89, 5.01], "O24": [5.13, 3.42, 3.04], "O25": [3.52, 4.98, 4.67], "O26": [7.21, 5.79, 2.03], "O27": [8.35, 9.03, 6.47], "O28": [0.64, 10.0, 6.58], "O29": [6.01, 10.56, 2.42], "O30": [3.5, 0.93, 7.66], "O31": [9.66, 4.08, 8.82], "O32": [0.9, 4.98, 6.38], "O33": [2.56, 6.31, 10.87], "O34": [4.18, 6.16, 2.51], "O35": [1.37, 2.35, 0.89], "O36": [4.38, 1.67, 1.07], "O37": [5.25, 1.43, 9.38], "O38": [9.12, 7.21, 8.45], "O39": [0.69, 5.95, 9.11], "O40": [3.6, 5.98, 8.48], "O41": [7.16, 1.04, 0.64], "O42": [3.0, 0.09, 2.86], "O43": [9.89, 7.13, 0.0], "O44": [0.43, 8.78, 4.14], "O45": [6.05, 5.76, 4.3], "O46": [0.76, 10.27, 1.14], "O47": [2.78, 3.23, 9.5], "O48": [1.81, 7.35, 7.38], "O49": [5.58, 9.85, 10.35], "O50": [8.08, 4.43, 4.51], "O51": [7.53, 10.13, 8.44], "O52": [6.28, 7.63, 9.26], "O53": [3.29, 3.84, 7.0], "O54": [4.33, 6.8, 6.23], "O55": [10.52, 4.6, 0.42], "O56": [8.95, 1.49, 7.19], "O57": [2.75, 0.55, 10.2], "O58": [6.61, 8.27, 1.22], "O59": [4.0, 8.55, 0.94], "O60": [9.91, 2.73, 2.27], "O61": [2.97, 8.24, 3.13], "O62": [1.12, 8.0, 1.58], "O63": [0.93, 8.61, 9.83], "O64": [8.27, 8.79, 3.0], "O65": [1.73, 1.91, 5.9], "O66": [6.5, 4.29, 7.0], "O67": [9.08, 0.44, 2.24], "O68": [4.9, 9.3, 7.54], "O69": [9.97, 2.68, 5.0], "O70": [6.81, 3.5, 1.24], "O71": [4.1, 1.34, 4.84], "O72": [-0.13, 4.94, 3.57], "Ti73": [7.53, 0.26, 6.55], "Ti74": [-0.62, 4.42, 5.19], "Ti75": [2.81, 5.58, 6.51], "Ti76": [0.62, 4.04, 2.14], "Ti77": [2.39, 1.54, 4.17], "Ti78": [2.83, 2.16, 11.14], "Ti79": [6.63, 4.93, 0.08], "Ti80": [4.56, 0.14, 6.1], "Ti81": [7.0, 7.32, 3.13], "Ti82": [5.91, 1.85, 1.92], "Ti83": [4.88, 7.5, 7.9], "Ti84": [9.0, 1.65, 3.63], "Ti85": [9.2, 8.66, 4.8], "Ti86": [9.77, 5.48, 10.18], "Ti87": [9.52, 2.36, 8.8], "Ti88": [4.16, 10.36, 9.14], "Ti89": [2.43, 2.4, 7.66], "Ti90": [1.58, 8.54, 5.8], "Ti91": [3.72, 4.79, 10.17], "Ti92": [6.8, 0.66, 9.95], "Ti93": [6.84, 4.29, 3.14], "Ti94": [7.78, 9.87, 1.47], "Ti95": [1.46, 9.57, 2.8], "Ti96": [2.67, 6.98, 1.54], "Ti97": [10.57, 8.75, 0.02], "Ti98": [10.46, 6.39, 7.28], "Ti99": [7.19, 5.58, 5.88], "Ti100": [4.5, 9.42, 2.48], "Ti101": [0.01, 1.09, 6.36], "Ti102": [2.07, 7.3, 9.3], "Ti103": [7.72, 8.19, 8.07], "Ti104": [3.97, 6.92, 4.31], "Ti105": [6.11, 2.94, 8.19], "Ti106": [3.55, 4.41, 2.94], "Ti107": [5.35, 7.99, 10.91], "C108": [10.36, 1.41, 0.96]}}, "gap_in_hse06_ev": 4.22, "gap_in_r2scan_ev": 2.98, "levels": [{"charges": "+1/0", "above_valence_edge_in_hse06_ev": 1.16, "below_conduction_edge_in_hse06_ev": 3.05, "above_valence_edge_in_r2scan_ev": 0.43, "notes_on_hse06": ["Here a carrier lies mainly on the film's atoms beyond the defect's first neighbours at charge +1, in a trap that the film has anyway or that the defect made."]}, {"charges": "0/−1", "above_valence_edge_in_hse06_ev": 3.53, "below_conduction_edge_in_hse06_ev": 0.69, "above_valence_edge_in_r2scan_ev": 2.82, "notes_on_hse06": ["Here a carrier lies mainly on the film's atoms beyond the defect's first neighbours at charge −1, in a trap that the film has anyway or that the defect made."]}, {"charges": "−1/−2", "above_valence_edge_in_hse06_ev": 3.65, "below_conduction_edge_in_hse06_ev": 0.57, "above_valence_edge_in_r2scan_ev": 2.94, "notes_on_hse06": ["Here a carrier lies mainly on the film's atoms beyond the defect's first neighbours at charge −1 and −2, in a trap that the film has anyway or that the defect made."]}], "states_in_hse06": [{"charge": "+1", "unpaired_electrons": 1, "carriers": "some trapped elsewhere in the film", "lowest_of_the_charges_tried_at_fermi_levels": "below 1.16 eV", "formation_energy_in_r2scan_ev": 5.86, "correction_included_in_hse06_ev": -0.12, "bonds_of_the_added_C": "O at 1.26, O at 1.27, O at 1.29 Å", "atoms_with_most_spin": [{"atom": "O6", "spin": 0.89, "from_the_added_atom_angstrom": 7.3, "bonds": "Ti at 1.98, Ti at 2.05 Å"}], "unpaired_electrons_tried_in_either_method": [1], "starts": {"HSE06": 3, "r²SCAN": 14}, "largest_force_ev_per_angstrom": 0.018, "relaxed_positions_of_atoms_that_moved_over_0.15_angstrom": {"O1": [3.16, 9.27, 5.5], "O2": [3.66, 8.47, 9.19], "O3": [0.86, 1.99, 8.06], "O5": [7.85, 2.23, 9.35], "O6": [6.32, 10.36, 5.34], "O9": [9.04, 0.27, 5.13], "O10": [10.28, 1.23, 10.44], "O11": [5.59, 4.04, 9.87], "O12": [1.85, 5.5, 2.17], "O16": [0.86, 0.67, 3.98], "O18": [6.63, 1.74, 6.98], "O20": [8.03, 5.26, 10.42], "O25": [3.42, 5.01, 4.55], "O27": [8.07, 9.02, 6.33], "O28": [0.86, 10.04, 6.59], "O30": [3.67, 0.89, 7.54], "O31": [9.8, 3.99, 8.9], "O35": [1.47, 2.03, 0.66], "O36": [4.53, 1.71, 0.97], "O37": [5.5, 1.39, 9.27], "O38": [9.07, 7.34, 8.38], "O40": [3.73, 6.02, 8.67], "O46": [0.72, 10.57, 0.97], "O47": [3.08, 3.24, 9.44], "O50": [7.98, 4.35, 4.63], "O51": [7.71, 10.12, 8.46], "O55": [10.62, 4.5, 0.47], "O56": [9.26, 1.37, 7.34], "O57": [2.94, 0.62, 10.06], "O62": [1.07, 8.28, 1.52], "O64": [8.16, 8.71, 3.1], "O65": [1.88, 1.96, 5.86], "O66": [6.54, 4.34, 7.19], "O67": [9.08, 0.22, 2.46], "O68": [5.12, 9.29, 7.45], "O71": [4.12, 1.17, 4.8], "Ti73": [7.78, 0.37, 6.65], "Ti75": [2.65, 5.52, 6.26], "Ti76": [0.49, 4.01, 2.32], "Ti78": [3.07, 2.21, 11.04], "Ti79": [6.75, 4.95, 0.19], "Ti80": [4.35, -0.11, 6.07], "Ti86": [9.88, 5.39, 10.28], "Ti87": [9.8, 2.29, 8.89], "Ti88": [4.29, 10.33, 9.05], "Ti89": [2.6, 2.43, 7.65], "Ti90": [1.43, 8.44, 5.82], "Ti91": [3.92, 4.9, 10.17], "Ti92": [6.95, 0.57, 10.0], "Ti101": [0.19, 1.1, 6.28], "Ti105": [6.45, 2.92, 8.35], "Ti106": [3.52, 4.47, 2.75], "C108": [11.23, 1.18, 0.27]}}, {"charge": "0", "unpaired_electrons": 0, "lowest_of_the_charges_tried_at_fermi_levels": "above 1.16 eV and below 3.53 eV", "formation_energy_in_r2scan_ev": 6.29, "bonds_of_the_added_C": "O at 1.26, O at 1.27, O at 1.29 Å", "unpaired_electrons_tried_in_either_method": [0], "starts": {"HSE06": 2, "r²SCAN": 8}, "largest_force_ev_per_angstrom": 0.018, "relaxed_positions_of_atoms_that_moved_over_0.15_angstrom": {"O1": [3.21, 9.23, 5.45], "O3": [0.86, 1.95, 8.07], "O5": [7.85, 2.23, 9.38], "O6": [6.27, 10.34, 5.53], "O10": [10.27, 1.21, 10.42], "O11": [5.58, 4.05, 9.91], "O12": [1.84, 5.51, 2.19], "O18": [6.71, 1.86, 6.99], "O20": [8.03, 5.25, 10.42], "O21": [2.12, 3.13, 3.08], "O28": [0.84, 10.02, 6.55], "O30": [3.71, 0.93, 7.51], "O31": [9.78, 3.98, 8.87], "O35": [1.46, 2.01, 0.64], "O36": [4.53, 1.71, 0.96], "O37": [5.49, 1.4, 9.25], "O40": [3.72, 6.0, 8.68], "O46": [0.71, 10.55, 0.95], "O47": [3.07, 3.24, 9.44], "O50": [7.96, 4.36, 4.65], "O55": [10.63, 4.5, 0.45], "O56": [9.23, 1.34, 7.35], "O57": [2.91, 0.62, 10.03], "O62": [1.05, 8.26, 1.52], "O64": [8.17, 8.71, 3.08], "O66": [6.51, 4.44, 7.22], "O67": [9.07, 0.22, 2.43], "O71": [4.04, 1.18, 4.76], "O72": [-0.26, 4.99, 3.66], "Ti73": [7.68, 0.31, 6.52], "Ti75": [2.68, 5.51, 6.27], "Ti76": [0.48, 4.03, 2.31], "Ti78": [3.06, 2.19, 11.03], "Ti79": [6.74, 4.97, 0.19], "Ti80": [4.42, -0.08, 6.02], "Ti86": [9.88, 5.37, 10.25], "Ti87": [9.78, 2.27, 8.87], "Ti88": [4.3, 10.33, 9.05], "Ti89": [2.6, 2.4, 7.63], "Ti91": [3.91, 4.88, 10.19], "Ti92": [6.94, 0.58, 9.97], "Ti105": [6.46, 2.94, 8.33], "Ti106": [3.52, 4.47, 2.76], "C108": [11.22, 1.16, 0.25]}}, {"charge": "−1", "unpaired_electrons": 1, "carriers": "some trapped elsewhere in the film", "lowest_of_the_charges_tried_at_fermi_levels": "above 3.53 eV and below 3.65 eV", "formation_energy_in_r2scan_ev": 9.11, "correction_included_in_hse06_ev": 0.16, "bonds_of_the_added_C": "O at 1.25, O at 1.27, O at 1.29 Å", "atoms_with_most_spin": [{"atom": "Ti95", "spin": 0.85, "from_the_added_atom_angstrom": 3.3, "bonds": "O at 1.92, O at 2.00, O at 2.03, O at 2.08, O at 2.16, O at 2.20, O at 2.69 Å"}], "other_minima": [{"uncorrected_energy_over_this_in_hse06_ev": 0.11, "unpaired_electrons": 1}], "unpaired_electrons_tried_in_either_method": [1], "starts": {"HSE06": 3, "r²SCAN": 15}, "largest_force_ev_per_angstrom": 0.034, "relaxed_positions_of_atoms_that_moved_over_0.15_angstrom": {"O1": [3.28, 9.09, 5.45], "O2": [3.68, 8.43, 9.3], "O3": [0.89, 1.97, 8.06], "O5": [7.86, 2.23, 9.37], "O6": [6.28, 10.36, 5.54], "O10": [10.26, 1.25, 10.35], "O11": [5.59, 4.06, 9.92], "O16": [0.75, 0.73, 4.15], "O18": [6.75, 1.89, 6.99], "O20": [8.03, 5.21, 10.41], "O21": [2.14, 3.13, 3.06], "O23": [2.11, 6.86, 4.88], "O28": [0.94, 10.04, 6.55], "O30": [3.72, 0.91, 7.48], "O35": [1.46, 2.05, 0.57], "O36": [4.58, 1.73, 0.91], "O37": [5.51, 1.42, 9.23], "O40": [3.74, 6.02, 8.69], "O42": [2.83, 0.2, 2.68], "O44": [0.3, 8.76, 4.2], "O46": [0.76, 10.56, 0.82], "O47": [3.09, 3.26, 9.44], "O48": [1.81, 7.21, 7.34], "O50": [7.94, 4.36, 4.64], "O55": [10.63, 4.5, 0.44], "O56": [9.29, 1.32, 7.3], "O57": [2.93, 0.64, 10.01], "O60": [10.04, 2.69, 2.36], "O62": [1.06, 8.19, 1.46], "O64": [8.11, 8.76, 3.13], "O65": [1.89, 2.03, 5.87], "O66": [6.49, 4.45, 7.21], "O67": [9.22, 0.16, 2.43], "O71": [4.01, 1.09, 4.74], "O72": [-0.27, 4.99, 3.62], "Ti73": [7.7, 0.32, 6.51], "Ti75": [2.68, 5.52, 6.27], "Ti76": [0.51, 4.04, 2.29], "Ti78": [3.08, 2.22, 11.01], "Ti79": [6.75, 4.97, 0.2], "Ti80": [4.43, -0.15, 6.02], "Ti84": [9.17, 1.61, 3.52], "Ti86": [9.88, 5.36, 10.23], "Ti87": [9.79, 2.28, 8.8], "Ti88": [4.31, 10.34, 9.04], "Ti89": [2.63, 2.41, 7.63], "Ti90": [1.46, 8.42, 5.77], "Ti91": [3.92, 4.91, 10.21], "Ti92": [6.95, 0.6, 9.98], "Ti95": [1.21, 9.67, 2.79], "Ti100": [4.33, 9.54, 2.48], "Ti101": [0.23, 1.1, 6.24], "Ti104": [3.9, 7.06, 4.33], "Ti105": [6.47, 2.96, 8.33], "Ti106": [3.52, 4.5, 2.81], "C108": [11.23, 1.18, 0.16]}}, {"charge": "−2", "unpaired_electrons": 2, "carriers": "some trapped elsewhere in the film", "lowest_of_the_charges_tried_at_fermi_levels": "above 3.65 eV", "formation_energy_in_r2scan_ev": 12.05, "correction_included_in_hse06_ev": 0.38, "bonds_of_the_added_C": "O at 1.25, O at 1.27, O at 1.29 Å", "atoms_with_most_spin": [{"atom": "Ti95", "spin": 0.85, "from_the_added_atom_angstrom": 3.3, "bonds": "O at 1.92, O at 1.99, O at 2.03, O at 2.08, O at 2.17, O at 2.20, O at 2.62 Å"}, {"atom": "Ti93", "spin": 0.74, "from_the_added_atom_angstrom": 6.2, "bonds": "O at 1.91, O at 1.97, O at 2.01, O at 2.07, O at 2.17, O at 2.21 Å"}], "other_minima": [{"uncorrected_energy_over_this_in_hse06_ev": 0.12, "unpaired_electrons": 2, "carriers": "some away from the defect"}, {"uncorrected_energy_over_this_in_hse06_ev": 0.55, "unpaired_electrons": 0}], "unpaired_electrons_tried_in_either_method": [0, 2], "starts": {"HSE06": 5, "r²SCAN": 27}, "largest_force_ev_per_angstrom": 0.027, "relaxed_positions_of_atoms_that_moved_over_0.15_angstrom": {"O1": [3.29, 9.07, 5.44], "O2": [3.67, 8.44, 9.28], "O3": [0.9, 1.97, 8.05], "O4": [7.49, 2.16, 3.31], "O5": [7.87, 2.23, 9.38], "O6": [6.29, 10.38, 5.54], "O10": [10.27, 1.24, 10.35], "O11": [5.59, 4.08, 9.91], "O12": [1.86, 5.49, 2.19], "O16": [0.76, 0.72, 4.15], "O18": [6.79, 1.9, 6.99], "O20": [8.04, 5.2, 10.39], "O21": [2.13, 3.13, 3.07], "O23": [2.12, 6.85, 4.87], "O24": [5.02, 3.33, 2.97], "O28": [0.97, 10.03, 6.54], "O30": [3.75, 0.91, 7.46], "O31": [9.79, 3.98, 8.81], "O35": [1.47, 2.03, 0.56], "O36": [4.58, 1.7, 0.85], "O37": [5.51, 1.44, 9.23], "O40": [3.75, 6.02, 8.7], "O42": [2.81, 0.21, 2.67], "O44": [0.29, 8.74, 4.2], "O45": [5.98, 5.88, 4.38], "O46": [0.78, 10.54, 0.8], "O47": [3.11, 3.26, 9.42], "O48": [1.81, 7.2, 7.34], "O50": [7.91, 4.32, 4.73], "O54": [4.21, 6.71, 6.26], "O55": [10.64, 4.49, 0.44], "O56": [9.3, 1.31, 7.3], "O57": [2.91, 0.65, 9.95], "O60": [10.07, 2.66, 2.35], "O62": [1.05, 8.18, 1.46], "O64": [8.06, 8.78, 3.16], "O65": [1.91, 2.02, 5.86], "O66": [6.47, 4.46, 7.23], "O67": [9.27, 0.11, 2.42], "O71": [4.01, 1.07, 4.73], "O72": [-0.32, 4.97, 3.62], "Ti73": [7.72, 0.32, 6.52], "Ti74": [-0.81, 4.38, 5.25], "Ti75": [2.66, 5.51, 6.25], "Ti76": [0.5, 4.04, 2.3], "Ti78": [3.1, 2.21, 11.01], "Ti79": [6.76, 5.0, 0.23], "Ti80": [4.44, -0.16, 6.0], "Ti81": [6.9, 7.26, 3.24], "Ti84": [9.2, 1.57, 3.51], "Ti86": [9.88, 5.35, 10.23], "Ti87": [9.8, 2.27, 8.8], "Ti88": [4.3, 10.34, 9.02], "Ti89": [2.64, 2.4, 7.64], "Ti90": [1.46, 8.4, 5.76], "Ti91": [3.94, 4.9, 10.21], "Ti92": [6.94, 0.61, 10.0], "Ti95": [1.2, 9.66, 2.78], "Ti100": [4.34, 9.56, 2.48], "Ti101": [0.25, 1.09, 6.24], "Ti105": [6.48, 2.96, 8.34], "C108": [11.25, 1.17, 0.15]}}]}